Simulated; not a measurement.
{"formula": "YAsO4", "space_group": "I4_1/amd", "property": "each d shell's own U and V, and the gap and moments with them", "method": {"name": "linear response for U and V in r²SCAN, starting from the crystal as relaxed in r²SCAN", "program": "dft", "settings": {"element": "Y"}, "run_in": "r²SCAN+U+V", "as_run": ["The DFT code calculated U and V by linear response in r²SCAN, without spin and with no atom moved, and repeated that until they were self-consistent."], "by_quantity": ["band gap: r²SCAN with its own U and V"], "in_general": "U, the repulsion within a d shell, and V, that with the ligands' p shells, come from their occupations' response to shifted levels, self-consistently in r²SCAN, on the ground state's structure and magnetic order. A U belongs to its functional and orbitals, here the 2+ ions'. Gaps missed measured ones by 0.4 eV on average in chlorides, bromides and chalcogenides, and 1 in oxides. MnF₂'s is over 3 eV too narrow. The DFT code calculates the states, their responses and each U and V. Our own scripts take means, gaps and orbitals' shares from its outputs, and the middle of any V that it gives only as a range.", "caveats": ["U and V are calculated, but the orbitals on which they act were chosen here partly for giving gaps nearer to some measured ones, perhaps including this crystal's."]}, "notes": ["The DFT code calculated U and V by linear response in r²SCAN, without spin and with no atom moved, and repeated that until they were self-consistent."], "values": {"mean_U_by_linear_response_in_r²SCAN_in_eV": 2.97, "mean_V_to_the_ligands_by_linear_response_in_r²SCAN_in_eV": 0.87, "band_gap_by_r²SCAN+U+V_in_eV": 4.87, "band_gap_by_r²SCAN+U_with_its_own_U_and_no_V_in_eV": 4.87, "largest_moment_of_an_atom_by_r²SCAN+U+V_in_μB": 0}, "structure": {"origin_choice": 2, "cell": {"a": 7.067, "c": 6.297}, "sites": [["Y", "4a", 0, 0.75, 0.125], ["As", "4b", 0, 0.25, 0.375], ["O", "16h", 0, 0.0686, 0.2008]], "relaxed_in": "r²SCAN", "starting_structure": "a calculated one from the Materials Project"}, "notes_on_the_results": {"notes": ["U: Y 2.97 eV. V: Y–O 1.04 eV at 2.30 Å and 0.71 eV at 2.42 Å.", "Raising the d levels of one Y atom drives electrons out of its shell at 0.143 per eV with the potential held, and at 0.106 once the other electrons have responded. U is roughly the difference of those two rates' reciprocals.", "Occupations of the natural d orbitals, out of 1: Y, 1.08 electrons, 0.14, 0.11 × 3, 0.07 of each spin.", "Band gap: U and V give 4.87 eV, the same U alone gives 4.87 eV, and plain r²SCAN gives 4.86 eV.", "Within 0.3 eV of the k-mesh's band edges, the valence band is 98% O p, and the conduction band 17% O p, 5% Y d and 78% other orbitals. Here d is counted on the 2+ ions' orbitals, and the other orbitals are all the rest, such as s bands and the other cations' empty shells."]}, "run_times": {"this_calculation": ["r²SCAN+U+V self-consistent Hubbard parameters by DFPT with ground states and bands (12 atoms, 2×2×2 k-mesh, 4-point q-mesh): 3.4 min on 4 vCPUs (AMD EPYC)."]}}